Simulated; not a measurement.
{"formula": "Ba2MnB6O12", "space_group": "R-3", "property": "surface energy and band edges", "of": {"face": "(1 0 -1 1)", "termination": "O, with O at 0.66 Å beneath it as cut"}, "method": {"name": "r²SCAN+U (U = 1.7 eV on Mn) on a slab, with HSE06 for the band edges that are marked so", "program": "dft", "known_error": "Magnets with a gap are untested, and on ten faces of other crystals ionisation energies were on average 0.8 eV too low in r²SCAN and 0.4 eV off in HSE06, and up to 1.7 and 1.1 too low. No slab in those tests had a U."}, "notes": ["The slab was started in the crystal's magnetic order, and no other was tried at the face.", "The band edges are the crystal's own, and leave out the face's states in the gap.", "The moments are sizes, for each element's outermost atoms, however deep those lie. Each is within a sphere whose radius is about 0.4 of its atom's shortest bond, so a change in that bond at the face changes the value by that alone.", "The cut isn't flat, but goes round some atoms.", "The cut breaks 9.4 B–O (1.40 to 1.41 Å) and 4.7 Ba–O (2.85 Å) bonds per nm², for the two new faces together.", "With a U, the d or f electrons at a face may have several states, and no other was sought.", "The slab is bare and stoichiometric. A learned potential (PET-OMat) chose its cut and starting positions, from which r²SCAN+U relaxed it, with its middle held. A reconstruction may have been missed.", "The remaining notes are on the crystal's structure and ground state.", "In our tests on oxides of divalent Mn or Ni, the gap in r²SCAN with a U was mostly too narrow, by up to 1.8 eV.", "r²SCAN+U can choose the wrong magnetic order, or give one to a crystal that really has none."], "caution": "Some of these results are doubtful; see the notes after them.", "values": {"surface_energy_J_per_m2": 0.59, "ionisation_energy_eV": 5.41, "electron_affinity_eV": 1.27, "ionisation_energy_hse06_eV": 6.12, "electron_affinity_hse06_eV": 1.0, "gap_at_face_eV": 3.96, "empty_surface_states_below_conduction_bottom_eV": 0.18, "tensile_surface_stress_averaged_over_directions_N_per_m": -0.8, "outer_atoms_move_out_from_slab_middle_A": {"O": -0.91}, "moment_within_spheres_of_topmost_atoms_μB": {"Mn": 4.05}, "their_moment_within_spheres_in_the_crystal_μB": {"Mn": 4.33}}, "structure": {"cell": {"a": 7.118, "c": 16.92}, "sites": [["Ba", "6c", 0, 0, 0.2105], ["Mn", "3a", 0, 0, 0], ["B", "18f", 0.0522, 0.2217, 0.5874], ["O", "18f", 0.0022, 0.7598, 0.0828], ["O", "18f", 0.0497, 0.2133, 0.4113]], "relaxed_in": "r²SCAN+U (U = 1.7 eV on Mn)", "starting_structure": "a measured one from the Crystallography Open Database", "slab": {"atoms": 63, "thickness_A": 17.4, "surface_cell": {"a": 6.98, "b": 6.98, "gamma": 118.7}}}, "ground_state": {"method": "r²SCAN+U", "program": "dft", "energy_above_hull_meV_per_atom": 0, "magnetic_order": "ferromagnetic", "kind_of_order_is_decided_in_this_method": false}, "notes_on_the_results": {"notes": ["Relaxing forms new B–O bonds of 1.41 Å in place of severed ones.", "It moves O atoms by up to 2.1 Å, so the values are of a face that has rearranged, and may no longer end as it was cut.", "The lowest of the face's empty states lies only 1.45 eV under the vacuum level, and so may reach well outside the face.", "The gap at the face isn't converged with thickness: a thinner slab's is at most 3.61 eV.", "The surface stress isn't converged with thickness: a thinner slab gives -0.1 N/m.", "The remaining notes are on the crystal's structure and ground state.", "The magnetic order is undecided, since the lowest states are too close to rank with confidence.", "The gap depends on the order: in r²SCAN+U and on the same k-points, another state, with opposed spins and no net moment, has a gap that is 0.10 eV wider."]}, "run_times": {"this_property": ["The learned potential PET-OMat, first guess at the structure, which DFT may not use (21 atoms): 8 s on 4 vCPUs (Intel Xeon).", "The learned potential PET-OMat, screening and relaxations of candidate slabs, 4 runs: from 3.6 min (at most 96 atoms, 1 face) to 7.9 min (at most 96 atoms, 9 faces) on 16 vCPUs (Intel Xeon), summing to 24 min.", "r²SCAN+U relaxation in a fixed cell, 8 runs (spin-polarised, cell with vacuum): from 16 s (42 atoms, 9 k-points, 6 steps) to 2.3 min (126 atoms, 6 k-points, 5 steps) on 16 vCPUs (AMD EPYC), summing to 11 min.", "r²SCAN+U single point, 11 runs (spin-polarised): from 15 s (42 atoms, 30 k-points) to 90 s (126 atoms, 6 k-points, cell with vacuum) on 16 vCPUs (AMD EPYC), summing to 7.0 min.", "r²SCAN+U single point, 4 runs (spin-polarised): from 24 s (21 atoms, 45 k-points) to 35 s (42 atoms, 4 k-points, cell with vacuum) on 4 vCPUs (AMD EPYC), summing to 2.0 min.", "r²SCAN+U single point with band energies, 4 runs (spin-polarised, cell with vacuum): from 39 s (63 atoms, 9 k-points, bands at 8 k-points) to 4.0 min (126 atoms, 6 k-points, bands at 17 k-points) on 16 vCPUs (AMD EPYC), summing to 10 min.", "r²SCAN+U single point with band energies (21 atoms, 3×3×3 k-mesh, bands at 1 k-point, spin-polarised): 14 s on 4 vCPUs (AMD EPYC).", "HSE06 single point with band energies (21 atoms, 3×3×3 k-mesh, bands at 1 k-point, spin-polarised): 29 s on 16 vCPUs (AMD EPYC).", "HSE06 single point, 3 runs (spin-polarised, cell with vacuum): from 9.0 min (42 atoms, 4 k-points) to 28 min (84 atoms, 2 k-points) on 16 vCPUs (AMD EPYC), summing to 51 min.", "Together these used 28 vCPU-hours.", "These runs were for 4 cuts of its faces together."]}}